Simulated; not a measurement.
{"formula": "C8H8Br2O6", "space_group": "P2_1/c", "property": "effective masses", "method": {"name": "r²SCAN+rVV10 without spin–orbit coupling or phonons, as the bare bands' conductivity masses, averaged over each edge's carriers at 300 K", "program": "The DFT code and BoltzTraP2 26.3.1"}, "notes": ["A carrier's mass is the harmonic mean over directions.", "The distance to the next band is the least at one k-point, among the states within 0.1 eV of the edge.", "A density-of-states mass gives the effective density of states at 300 K, and can lie under the conductivity mass where a band isn't parabolic.", "Values are capped at 50 mₑ. A heavier mass is only rough, and the interpolation's noise can make it far too light.", "The remaining notes are on the crystal's structure and ground state.", "In a crystal of molecules, the gap in r²SCAN+rVV10 was typically 35 to 45% narrower than by G₀W₀ in our tests."], "caution": "The crystal's structure or ground state is in some doubt; see the notes after the results.", "values": {"electron_mass_mₑ": 3.7, "electron_masses_by_direction_mₑ": {"along b": 2.6, "at 20° from c": 4.0, "at 10° from [101]": 5.2}, "electron_density_of_states_mass_mₑ": 3.0, "effective_density_of_conduction_states_at_300_K_per_cm3": 1.3e+20, "conduction_bottom_at": "Γ", "distance_to_the_next_conduction_band_eV": 0.17, "hole_mass_mₑ": 6.9, "hole_masses_by_direction_mₑ": {"along b": 3.6, "along c": 6.8, "normal to the bc plane": "over 50"}, "hole_density_of_states_mass_mₑ": 6.3, "effective_density_of_valence_states_at_300_K_per_cm3": 4e+20, "valence_top_at": "Γ", "distance_to_the_next_valence_band_eV": 0.0}, "structure": {"cell": {"a": 10.416, "b": 7.284, "c": 6.878, "beta": 94.88}, "sites": [["C", "4e", 0.0409, 0.1762, 0.4658], ["C", "4e", 0.0858, 0.6457, 0.9966], ["C", "4e", 0.129, 0.0321, 0.462], ["C", "4e", 0.2643, 0.0767, 0.4257], ["H", "4e", 0.0736, 0.1857, 0.9407], ["H", "4e", 0.3726, 0.2406, 0.2967], ["H", "4e", 0.4313, 0.6773, 0.1791], ["H", "4e", 0.4581, 0.664, 0.8309], ["O", "4e", 0.2769, 0.2282, 0.3267], ["O", "4e", 0.3561, 0.5198, 0.9847], ["O", "4e", 0.4964, 0.7698, 0.7722], ["Br", "4e", 0.1916, 0.6431, 0.4874]], "relaxed_in": "r²SCAN+rVV10", "starting_structure": "a measured one from the Crystallography Open Database"}, "ground_state": {"method": "r²SCAN+rVV10", "program": "dft", "energy_above_hull_meV_per_atom": 161, "magnetic_order": "none"}, "notes_on_the_results": {"notes": ["Holes, whose edge lies at Γ: 3.60 mₑ along b, 6.79 along c and 89 normal to the bc plane, with a harmonic mean of 6.87. Their density-of-states mass, with all bands and valleys, is 6.33 mₑ. At the edge's own wavevector, the next band lies 0.29 eV lower. Among the states within 0.1 eV of the edge, that vertical distance falls to zero.", "The remaining notes are on the crystal's structure and ground state.", "The crystal's relaxation moved far from the starting structure.", "Its volume ends 7% smaller than in the measured structure from which it began. The calculation leaves out thermal and zero-point expansion."], "on_the_method": {"known_error": "We have no test on crystals of molecules or on bands as narrow as its electrons' and holes', whose masses depend strongly on the functional, and whose real carriers often hop as small polarons."}}, "run_times": {"this_property": ["r²SCAN+rVV10 single point with band energies, 5 runs (48 atoms, 24 k-points): from 12 s (bands at 35 k-points) to 40 s (bands at 320 k-points) on 16 vCPUs, summing to 2.2 min.", "BoltzTraP2, band interpolation and Boltzmann transport (48 atoms, 6 bands, 430 irreducible k-points): 4 s on 4 vCPUs (Intel Xeon).", "Together these used 35 vCPU-minutes."]}}